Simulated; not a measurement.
{"formula": "C4H5CoN9", "space_group": "P2_1/c", "property": "Bader charges", "method": {"name": "r²SCAN+rVV10, with Bader's analysis of the density", "program": "our DFT code", "known_error": "In our tests on over 100 crystals, our DFT code's and VASP's mean charges of an element differed by 0.01 e in the median, and by about 0.3 e at most, in perchlorates, where our DFT code's match a calculation with all the electrons."}, "notes": ["Sites are numbered by element in the order of the structure's list, and are given only where an element's atoms differ by 0.05 e or more.", "A Bader charge is not an oxidation state: in a salt it's usually smaller, and in an alloy it also counts how the atoms share the space.", "Our own script averages the atoms' charges, and gives any maximum of the density on a bond between two like atoms of a non-metal or metalloid to those atoms.", "The remaining notes are on the crystal's structure and ground state.", "r²SCAN makes azides too stable beside N₂. So an azide can seem stable though the real one would release energy by giving off N₂.", "Without a U, the gap in r²SCAN+rVV10 of a compound with moments on an open d shell can be several times too narrow.", "r²SCAN+rVV10 can choose the wrong magnetic order, or give one to a crystal that really has none."], "caution": "The crystal's structure or ground state is in some doubt; see the notes after the results.", "values": {"mean_charges_e": {"Co": 1.35, "C": 0.7, "N": -0.6, "H": 0.25}, "charges_of_unlike_sites_e": {"C1": 0.62, "C2": 1.13, "C3": 0.52, "C4": 0.52, "N1": -1.32, "N2": -1.31, "N3": -1.31, "N4": -0.44, "N5": -0.23, "N6": -0.21, "N7": -0.22, "N8": -0.05, "N9": -0.32, "H1": 0.1, "H2": 0.47, "H3": 0.48, "H4": 0.13, "H5": 0.09}, "mean_basin_volumes_Å3": {"Co": 9.2, "C": 9.0, "N": 13.6, "H": 4.6}}, "structure": {"cell": {"a": 7.238, "b": 14.03, "c": 9.949, "beta": 129.41}, "sites": [["Co", "4e", 0.1478, 0.0742, 0.4809], ["C", "4e", 0.0335, 0.7406, 0.4672], ["C", "4e", 0.0368, 0.6679, 0.3693], ["C", "4e", 0.2442, 0.247, 0.8778], ["C", "4e", 0.2485, 0.1779, 0.7825], ["N", "4e", 0.1028, 0.1758, 0.3051], ["N", "4e", 0.1083, 0.1846, 0.6079], ["N", "4e", 0.1778, 0.5913, 0.4496], ["N", "4e", 0.2035, 0.5313, 0.1617], ["N", "4e", 0.199, 0.5388, 0.8665], ["N", "4e", 0.3416, 0.5667, 0.8567], ["N", "4e", 0.3722, 0.5825, 0.2184], ["N", "4e", 0.4618, 0.1282, 0.2265], ["N", "4e", 0.478, 0.5991, 0.8409], ["H", "4e", 0.1472, 0.734, 0.6075], ["H", "4e", 0.1595, 0.5358, 0.3773], ["H", "4e", 0.2783, 0.5846, 0.5805], ["H", "4e", 0.3566, 0.2412, 1.0178], ["H", "4e", 0.3623, 0.1162, 0.8435]], "relaxed_in": "r²SCAN+rVV10", "starting_structure": "a measured one from the Crystallography Open Database"}, "ground_state": {"method": "r²SCAN+rVV10", "program": "our DFT code", "energy_above_hull_meV_per_atom": 290, "magnetic_order": "antiferromagnetic"}, "notes_on_the_results": {"notes": ["The basins leave out 2% of the cell, where the density is under 0.001 electrons per bohr³.", "The remaining notes are on the crystal's structure and ground state.", "Its volume ends 5% smaller than in the measured structure from which it began."]}, "run_times": {"this_property": ["Our DFT code, r²SCAN+rVV10 single point with Bader charges (152 atoms, 36 k-points, spin-polarised): 16 min on 16 vCPUs (AMD EPYC)."]}}